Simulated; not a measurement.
{"formula": "K2ZnP4O12", "space_group": "Cc", "property": "band gap under pressure", "method": {"name": "r²SCAN, from cells of slightly less and more volume with the shape and atoms relaxed, at 0 K", "program": "dft", "known_error": "In our tests of r²SCAN on nine mostly stiff crystals without moments, the gap's dE/d ln V was on average 1.0 eV from the measured one and its dE/dP 7 meV per GPa, though a soft crystal's error per GPa can be many times that."}, "notes": ["The remaining notes are on the crystal's structure and ground state.", "The gap in r²SCAN is typically 20 to 30% too narrow, by our tests."], "values": {"gap_slope_with_pressure_meV_per_GPa": 65.0, "gap_slope_with_log_volume_eV": -2.57, "least_direct_gap_slope_with_log_volume_eV": -2.57, "hydrostatic_bulk_modulus_GPa": 39.5}, "structure": {"cell": {"a": 11.106, "b": 12.519, "c": 7.651, "beta": 102.7}, "sites": [["K", "4a", 0, 0.1261, 0], ["K", "4a", 0.2001, 0.3655, 0.8337], ["Zn", "4a", 0.367, 0.1553, 0.1684], ["P", "4a", 0.0316, 0.1599, 0.494], ["P", "4a", 0.1867, 0.3114, 0.3394], ["P", "4a", 0.2587, 0.0736, 0.7567], ["P", "4a", 0.4795, 0.0765, 0.6011], ["O", "4a", 0.0019, 0.2368, 0.6282], ["O", "4a", 0.0834, 0.2216, 0.3407], ["O", "4a", 0.1016, 0.4115, 0.2581], ["O", "4a", 0.1482, 0.0897, 0.5868], ["O", "4a", 0.2382, 0.142, 0.9075], ["O", "4a", 0.2559, 0.3407, 0.5203], ["O", "4a", 0.2567, 0.2787, 0.2014], ["O", "4a", 0.27, 0.0444, 0.2788], ["O", "4a", 0.3737, 0.1234, 0.6909], ["O", "4a", 0.4379, 0.4161, 0.8983], ["O", "4a", 0.4673, 0.0411, 0.0743], ["O", "4a", 0.4893, 0.1489, 0.4497]], "relaxed_in": "r²SCAN", "starting_structure": "a calculated one from the Materials Project"}, "ground_state": {"method": "r²SCAN", "program": "dft", "energy_above_hull_meV_per_atom": 5, "band_gap_eV": 5.79, "magnetic_order": "none"}, "notes_on_the_results": {"notes": ["With 2% less and more volume (steps of 0.02 in ln V), and the shape and atoms relaxed, the pressure changes by +0.84 and −0.74 GPa, which is a bulk modulus of 39.5 GPa. Each 1% of volume changes a by 0.12%, b by 0.43% and c by 0.43%, and the angles too.", "The r²SCAN gap changes by +51 meV when squeezed and by −52 meV when stretched, so dE/d ln V is −2.57 eV and dE/dP is 65.0 meV per GPa.", "The gap stays direct, so the least direct gap has nearly the same slope."]}, "run_times": {"this_property": ["r²SCAN relaxation in a fixed cell, 9 runs (38 atoms, 75 k-points): from 34 s (2 steps) to 88 s (8 steps) on 16 vCPUs (AMD EPYC), summing to 10 min.", "r²SCAN single point with band energies, 3 runs (38 atoms, 24 k-points, bands at 42 k-points): 23 to 28 s each on 16 vCPUs (AMD EPYC), summing to 74 s.", "Together these used 3.0 vCPU-hours."]}}